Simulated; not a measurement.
{"formula": "Li3PaNp3S8", "space_group": "R-3m", "property": "refractive index and optical absorption", "method": {"name": "r²SCAN by independent particles, moved to HSE06's gap, without excitons, local fields, phonons or spin–orbit coupling", "program": "dft", "known_error": "We have no test on magnets, and in our tests on 54 other crystals with direct gaps over 1.2 eV, it missed the refractive index measured below the gap by 3% on average."}, "notes": ["Spin–orbit coupling, which is left out, splits a partly filled f shell, and may change the gap and this spectrum markedly.", "The onsets share the error of HSE06's gap. We have no test on such magnets, and in our tests on four magnetic dioxides of actinides HSE06 missed the measured gap by 0.3 eV on average.", "The remaining notes are on the crystal's structure and ground state.", "Few compounds of Pa have been made, so a missing competing phase is likelier than usual.", "A partly filled 5f shell has several states in r²SCAN, and a calculation can end in one that is up to 0.1 eV per atom above the lowest, with another gap and another ranking of the magnetic orders.", "The ground state's moments on protactinium and neptunium are the spins alone, without the orbital moments that spin–orbit coupling brings. The real moments on protactinium and neptunium, and their order, may be quite different, or they may vanish.", "r²SCAN puts the filled 5f levels of protactinium and neptunium too high and the empty ones too low, so the real gap may be much wider than r²SCAN's.", "r²SCAN can choose the wrong magnetic order, or give one to a crystal that really has none."], "caution": "Some of these results are doubtful; see the notes after them.", "structure": {"cell": {"a": 8.13, "c": 18.365}, "sites": [["Li", "9d", 0.5, 0, 0.5], ["Pa", "3a", 0, 0, 0], ["Np", "9e", 0.5, 0, 0], ["S", "6c", 0, 0, 0.2501], ["S", "18h", 0.1612, 0.8388, 0.0823]], "relaxed_in": "r²SCAN", "starting_structure": "a calculated one from the Alexandria database"}, "values": {"refractive_index_at_long_wavelengths": 2.54, "electronic_permittivity": 6.45, "refractive_index_at_589_nm": 3.08, "refractive_index_at_589_nm_by_polarisation": {"across c": 3.45, "along c": 2.16}, "birefringence_at_long_wavelengths": 0.408, "birefringence_at_589_nm": 1.286, "abbe_number": null, "onset_of_direct_absorption_at_1_per_μm_eV": 1.65, "onset_above_band_gap_eV": 0.17, "onset_of_direct_absorption_at_10_per_μm_eV": 2.2, "direct_absorption_at_589_nm_per_μm": 6.3, "efficiency_of_an_ideal_solar_cell_0.5_μm_thick_by_direct_absorption_percent": 26.1}, "ground_state": {"method": "r²SCAN", "program": "dft", "energy_above_hull_meV_per_atom": 48, "magnetic_order": "antiferromagnetic", "kind_of_order_is_decided_in_this_method": false}, "notes_on_the_results": {"notes": ["Every transition is moved up by 1.18 eV, which makes the least direct gap 1.48 eV, as in HSE06. That is also its band gap.", "The transition across r²SCAN's least direct gap is weak: its Kane energy 2|p|²/m is 0.01 eV, as a mean over polarisations (0.00 across c and 0.04 along c). The first transition at that point whose mean Kane energy is 1 eV or more lies 1.87 eV higher.", "Some polarisation reaches 1 per μm at 1.52 eV, and at 1.91 eV all of them do, a spread of 0.39 eV. By axis, it is first reached at 1.91 eV across c and 1.52 eV along c.", "Up to 8 eV, the mean ε₂, smoothed by 0.1 eV, has peaks of 4.6 at 2.5 eV, 6.5 at 5.5 eV and 6.5 at 6.1 eV.", "Light of 589 nm lies above the direct gap, so the index there is the real part of a complex one, which we haven't tested and which can change fast with the wavelength. The mean index doesn't rise from 656 nm to 486, where it is 2.90 and 2.61, so it has no Abbe number.", "Sunlight (AM1.5G) offers 29.6 mA/cm² above the band gap of 1.48 eV, of which a film 500 nm thick on a mirror, with no reflection at its front, absorbs 24.1. With only the radiative loss of a perfect absorber with that gap, a film's efficiency would be 26.1%. That is as uncertain as the absorption near the edge.", "The shift exceeds the gap that it corrects, so the strength of the absorption near the edge is uncertain. Where that absorption is strong, the index is uncertain too, even at long wavelengths. In a magnet one shift for all transitions is crude, and those within an ion's own shell, which colour many such crystals, are missing. With Pa and Np, spin–orbit coupling could lower the edge by anything from almost nothing to about 1.2 eV, and no value from this spectrum is corrected for that. If p, d or f levels of Pa and Np form a band edge, spin–orbit coupling mixes them, which can brighten a weak or forbidden transition, though not one that parity forbids, and can shrink the spread between polarisations. r²SCAN misplaces the f levels of Pa and Np, so the transitions from or to them are unreliable.", "The remaining notes are on the crystal's structure and ground state.", "The magnetic order is undecided, since the lowest states are too close to rank with confidence.", "The gap depends on the order: in r²SCAN and on the same k-points, another state, with a net moment of 5.0 μB per formula unit, has a gap that is 0.11 eV narrower."]}, "run_times": {"this_property": ["HSE06 single point with band energies, 2 runs (30 atoms, 16 k-points, bands at 3 k-points, spin-polarised): 9.7 to 9.9 min each on 32 vCPUs (AMD EPYC).", "PBEsol+U single point, 6 runs (30 atoms, 4 k-points, spin-polarised): 12 s to 2.4 min each on 4 vCPUs (AMD EPYC), summing to 9.4 min.", "PBEsol+U search for the lowest filling of the orbitals (30 atoms, 4 k-points, spin-polarised, light settings): 62 s on 4 vCPUs (AMD EPYC).", "r²SCAN single point with independent-particle optics, 2 runs (30 atoms, 64 k-points, spin-polarised): 42 s (1 k-point for the optics, 133 empty bands) and 94 min (225 empty bands, k·p interpolation between the k-points) on 16 vCPUs.", "Together these used 36 vCPU-hours."]}}